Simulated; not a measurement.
{"formula": "AuSn", "space_group": "P6_3/mmc", "property": "relaxed structure and ground state", "method": {"name": "vdW-DF2", "program": "VASP 6.6.1", "in_general": "The crystal is relaxed with density functional theory in VASP, a plane-wave PAW code, using vdW-DF2, a nonlocal van der Waals functional, with spin. DFT starts from a learned potential's guess (PET-MAD or PET-OMat) where that lies near the starting structure, and from the starting structure too where the guess goes far. A few collinear magnetic orders are tried wherever a moment survives, and the relaxation keeps the starting symmetry unless such an order lowers it. All this is at 0 K, for perfectly ordered crystals, without zero-point energy, spin–orbit coupling or a Hubbard U. VASP gives the energies, forces and stresses, and our own optimiser moves the atoms and the cell, with the stress corrected for the finite cutoff."}, "structure": {"cell": {"a": 4.588, "c": 6.039}, "sites": [["Au", "2a", 0, 0, 0], ["Sn", "2c", "1/3", "2/3", 0.25]], "relaxed_in": "vdW-DF2", "starting_structure": "a measured one from the Crystallography Open Database", "before_relaxation": {"space_group": "P6_3/mmc", "cell": {"a": 4.323, "c": 5.523}, "sites": [["Au", "2a", 0, 0, 0], ["Sn", "2c", "1/3", "2/3", 0.25]]}}, "values": {"volume_Å3_per_atom": 27.52, "density_g_per_cm3": 9.52, "formation_energy_eV_per_atom": -0.156, "band_gap_eV": 0.0, "magnetic_order": "none"}, "measured": ["Measured at an unlisted temperature: a = 4.323 Å and c = 5.523 Å (Zeitschrift für Physikalische Chemie, Abteilung B: Chemie der Elementarprozesse, Aufbau der Materie 14, 91, 1931; COD 1510301). Cells that old were often given in kX units, and so may be 0.2% too short. The relaxed volume is 23.2% larger."], "notes_on_the_results": {"notes": ["Relaxed AuSn: space group P6_3/mmc, 4 atoms in the primitive cell, 27.52 Å³ per atom, 9.52 g/cm³", "Neighbours: Au has 2 Au at 3.02 Å and 6 Sn at 3.05 Å. Sn has 6 Au at 3.05 Å.", "Formation energy: −0.156 eV per atom, from fcc Au (space group Fm-3m) and grey Sn (space group Fd-3m).", "Magnetism: no moments. No lower state came from starting with parallel spins.", "Band gap (vdW-DF2): none, so it is a metal. The density of states at the Fermi level, averaged over about 0.1 eV, is 0.43 per eV per atom."]}, "run_times": {"this_calculation": ["VASP, vdW-DF2 single point, 3 runs (4 atoms, light settings): from 25 s (4×4×4 k-mesh, spin-polarised) to 66 s (294 k-points, spin-polarised) on 16 vCPUs, summing to 2.1 min.", "The learned potential PET-OMat, finite-difference Hessian to precondition DFT's relaxation, 2 runs (4 atoms): 7 to 8 s each on 4 vCPUs (Intel Xeon).", "VASP, vdW-DF2 relaxation, 2 runs (4 atoms): 2.8 min (245 k-points, 5 steps) and 3.7 min (1,296 k-points, 3 steps) on 16 vCPUs (Intel Xeon).", "VASP, vdW-DF2 single point with band energies (4 atoms, 567 k-points, bands at 109 k-points): 2.3 min on 16 vCPUs (AMD EPYC).", "Together these used 2.9 vCPU-hours."]}}